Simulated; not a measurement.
{"formula": "Sr4Nb2O9", "space_group": "P6_3/m", "property": "core-level binding energy in X-ray photoemission", "of": {"line": "Sr 3d5/2"}, "method": {"name": "HSE06 without the valence electrons' spin–orbit coupling, with a core electron taken out of one atom in a supercell of 120 atoms, and the valence electrons relaxed (ΔSCF)", "program": "dft", "known_error": "In our tests without moments, this calculation in HSE06 put 15 measured lines of elements past Ti too low by 0.4 to 2.8 eV, so only differences between one element's crystals should be set against measurements."}, "notes": ["The hole leaves the supercell charged. The DFT code adds 0.44 eV for its periodic images, with the electrons' permittivity of 3.3 to 3.7 that it gives in r²SCAN.", "Counted from the valence band's top, an energy tells as much of that top as of the atom's charge, and a spectrum that is counted from the Fermi level would lie higher.", "The sites of Sr are numbered as the structure lists them, and a value without a site is the mean over its atoms.", "The energies are the calculation's own, with no measured line to set their scale. In the supercell, the DFT code's search for a lower state of the electrons was off. Satellites, vibrations and surfaces are left out.", "The remaining notes are on the crystal's structure and ground state.", "In a wide-gap oxide of Ti, V, Nb, Ta, Mo or W, the gap in r²SCAN is typically 0 to 15% below the measured edge of absorption, by our tests."], "values": {"binding_energy_from_the_valence_band_top_eV": 129.42, "binding_energy_from_the_valence_band_top_by_site_eV": {"Sr1": 129.91, "Sr2": 128.79, "Sr3": 129.49}, "counted_from": "the valence band's top"}, "structure": {"cell": {"a": 5.883, "c": 15.692}, "sites": [["Sr", "2a", 0, 0, 0.25], ["Sr", "2b", 0, 0, 0], ["Sr", "4f", "1/3", "2/3", 0.1389], ["Nb", "4f", "1/3", "2/3", 0.6542], ["O", "6h", 0.448, 0.0374, 0.25], ["O", "12i", 0.0826, 0.3501, 0.6032]], "relaxed_in": "r²SCAN", "starting_structure": "a calculated one from the Materials Project"}, "ground_state": {"method": "r²SCAN", "program": "dft", "energy_above_hull_meV_per_atom": 0, "magnetic_order": "none"}, "notes_on_the_results": {"notes": ["The same calculation in plain r²SCAN gives a mean of 131.49 eV. Part of that difference is the core's own, and alike in all of the element's crystals.", "The remaining notes are on the crystal's structure and ground state.", "The crystal's relaxation began in space group P-1 with 30 atoms in the primitive cell, and ended within 0.03 Å of the higher symmetry of space group P6_3/m."]}, "run_times": {"this_property": ["HSE06 single point (30 atoms, 16 k-points): 27 s on 16 vCPUs (AMD EPYC).", "r²SCAN DFPT permittivity and Born charges with their ground state (30 atoms, 24 k-points, further k-points of its own for the field's response): 42 s on 16 vCPUs (AMD EPYC).", "pydefect, image-charge correction: 1 s on 4 vCPUs (Intel Xeon).", "HSE06 ΔSCF core-level binding energy from a ground state and a spin-polarised core-hole run, 3 runs (120 atoms, 4 k-points): 45 to 83 min each on 32 vCPUs, summing to 3.3 h.", "r²SCAN single point (30 atoms, 16 k-points): 18 s on 4 vCPUs (AMD EPYC).", "r²SCAN ΔSCF core-level binding energy from a ground state and a spin-polarised core-hole run, 3 runs (120 atoms, 4 k-points): 1.8 to 3.4 min each on 16 vCPUs, summing to 8.2 min.", "Together these used 108 vCPU-hours."]}}